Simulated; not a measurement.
{"material": "amorphous Sb₂₃Ge₁₀Se₆₇", "nominal_atomic_percent": {"Ge": 10.0, "Sb": 23.0, "Se": 67.0}, "how_its_cells_were_made": "A learned potential (a NEP) cooled 6 melts of about 100 atoms (starting temperature 1200 K) at 0.7 K/ps, under 0.3 GPa, and another, PET-MAD, annealed them. VASP, in r²SCAN+rVV10 without spin, then relaxed each glass's atoms and volume at 0 K. The melts were cooled under a load, which was chosen to bring six trial glasses near their measured densities. So fast a quench leaves more disorder than a real glass has, and the composition may really crystallise or unmix.", "cell": "Number 2 of 6. One cell's values scatter about the glass's.", "atoms_in_the_cell": {"Ge": 10, "Sb": 24, "Se": 69}, "structure": {"method": "A learned potential's quench, last relaxed in r²SCAN+rVV10 by our DFT code.", "cubic_cell_side_angstrom": 14.674, "positions_angstrom": {"Ge": [[4.22, 5.44, 11.41], [10.39, 6.23, 12.5], [2.79, 7.01, 6.19], [11.26, 8.56, 3.34], [14.54, 11.16, 11.74], [3.15, 7.65, 2.98], [13.03, 11.48, 5.22], [2.1, 4.57, 8.67], [3.81, 12.19, 1.94], [3.73, 12.86, 13.23]], "Sb": [[10.43, 13.87, 11.72], [4.73, 8.95, 14.55], [14.11, 10.51, 8.5], [7.15, 6.44, 10.15], [12.43, 3.9, 10.22], [9.83, 1.68, 8.2], [9.37, 2.42, 12.97], [7.55, 7.56, 5.82], [3.02, 14.47, 4.48], [3.71, 13.62, 8.22], [8.89, 4.16, 5.47], [1.24, 2.71, 2.97], [2.23, 1.48, 14.07], [7.54, 13.45, 7.82], [14.31, 7.66, 1.34], [5.67, 10.4, 8.8], [8.59, 6.83, 0.82], [13.91, 7.57, 5.89], [12.31, 0.43, 5.21], [7.18, 3.61, 1.7], [7.09, 11.44, 12.6], [0.07, 0.08, 11.21], [0.76, 2.13, 6.74], [9.18, 0.52, 2.84]], "Se": [[2.71, 2.87, 5.09], [1.6, 6.21, 4.18], [6.67, 5.37, 4.71], [3.94, 5.25, 7.31], [12.21, 14.6, 10.03], [13.64, 3.62, 3.85], [10.48, 11.65, 13.23], [2.94, 14.49, 11.75], [2.32, 3.84, 1.0], [9.32, 6.22, 7.12], [9.83, 14.42, 5.34], [3.57, 11.15, 7.39], [4.48, 4.64, 13.64], [11.68, 2.84, 6.89], [4.21, 2.45, 12.7], [12.69, 9.67, 1.82], [1.92, 5.4, 10.86], [9.65, 11.62, 2.07], [14.25, 7.81, 13.38], [1.47, 7.98, 7.84], [5.99, 13.12, 9.83], [7.8, 13.04, 2.35], [8.24, 0.5, 11.51], [4.92, 6.85, 1.6], [0.04, 2.15, 12.82], [1.8, 9.11, 1.66], [8.14, 5.5, 12.69], [5.74, 4.22, 10.06], [12.62, 6.45, 9.54], [10.98, 10.07, 5.38], [7.26, 2.02, 3.78], [5.92, 7.79, 7.86], [11.17, 12.6, 0.56], [5.08, 7.63, 11.29], [2.71, 11.94, 3.98], [5.32, 14.61, 6.45], [8.96, 8.48, 2.89], [4.49, 10.95, 12.04], [12.91, 12.99, 3.49], [12.65, 10.3, 10.64], [4.16, 8.54, 4.96], [4.85, 14.36, 1.74], [9.58, 4.6, 1.77], [2.18, 12.24, 0.22], [12.1, 4.61, 12.74], [10.76, 7.67, 14.36], [7.27, 9.14, 13.78], [1.24, 11.85, 9.93], [9.89, 3.56, 10.05], [8.5, 10.32, 10.64], [11.77, 8.69, 7.13], [0.08, 4.78, 7.52], [9.58, 12.15, 9.62], [7.78, 1.55, 0.3], [10.61, 7.33, 10.39], [12.89, 12.53, 7.33], [5.4, 10.47, 1.9], [5.67, 13.79, 14.27], [7.64, 2.8, 7.3], [1.16, 9.36, 12.67], [0.9, 0.26, 2.76], [12.14, 6.56, 4.02], [7.33, 11.05, 6.9], [2.32, 2.18, 8.8], [12.18, 1.97, 3.05], [14.11, 13.07, 13.11], [0.07, 9.87, 4.92], [1.46, 14.02, 6.47], [11.34, 0.83, 13.56]]}}, "density": {"method": "The volume that VASP's r²SCAN+rVV10 gave after the learned potential's quench.", "known_error": "It was about 4% under the measured density in 32 chalcogenide glasses and films.", "g_per_cm3": 4.78}, "thermal_conductivity": {"method": "Calculated by the harmonic theory of Allen and Feldman, in r²SCAN+rVV10 without spin, by our plane-wave PAW DFT code. That relaxed the cell's atoms again at its volume, to 0.003 eV/Å, and found its force constants by perturbation theory, at 300 eV and Γ. They were interpolated to 4×4×4 wavevectors. The long-ranged forces of the Born charges are left out in this cell, where the filled and empty levels at that k-point, which may be a defect's, lie within 0.5 eV, and the levels there are smeared by 0.05 eV. A mode's diffusivity sums its couplings to the others by the heat flux, and we gave that sum's delta function a Gaussian's standard deviation of 0.34 meV, which is four spacings of the lower half of the modes. The modes have Bose–Einstein statistics, and the structure is frozen at every temperature. Anharmonicity, the long free paths of sound waves, any electrons' heat and a film's interfaces are left out.", "known_error": "It usually reads low, and it failed its check on changes. For about 35 chalcogenide glasses and films at room temperature, it gave a median of about 0.75 of the measured value, and 0.6 to 1.15 for eight in ten. Most bulk selenides read about 0.7, as did Ge₂Sb₂Te₅, the best-measured film, while one laboratory's films and two Te-rich glasses mostly read high. It followed the changes among bulk Ge–Ga–Se glasses, but among like tellurides it did worse than assuming none. Other temperatures are unchecked, and many such glasses soften or crystallise below 600 K.", "cautions": ["Some of these results are doubtful; see the notes after them."], "at_300_k_w_per_m_k": 0.147, "along_x_y_and_z_at_300_k_w_per_m_k": [0.124, 0.142, 0.176], "by_temperature_w_per_m_k": {"100 K": 0.136, "150 K": 0.143, "200 K": 0.145, "250 K": 0.147, "300 K": 0.147, "400 K": 0.148, "500 K": 0.148, "600 K": 0.149}, "notes_on_the_results": {"cautions": ["In this cell, some interpolated modes away from Γ are imaginary, and are left out."]}}, "run_times": ["r²SCAN+rVV10 relaxation, perturbation theory and Allen–Feldman sums in our DFT code (103 atoms): 2,816 s on 16 vCPUs (AMD EPYC)."]}